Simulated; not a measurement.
{"formula": "RbSnBr2Cl", "space_group": "I4/mcm", "property": "refractive index and optical absorption", "method": {"name": "r²SCAN+rVV10 by independent particles, moved to HSE06's gap, without excitons, local fields, phonons or spin–orbit coupling", "program": "dft", "known_error": "In our tests on 54 crystals with direct gaps over 1.2 eV, it missed the refractive index measured below the gap by 3% on average, while Abbe numbers were about a quarter too high, and absorption near the edge was often only half the measured."}, "notes": ["The onsets share the error of HSE06's gap. In our tests on 31 oxides and halides of Zn, Cd, Ga, In, Ge, Sn or Sb, HSE06's gap was nearly always narrower than the measured one, by 0.55 eV on average.", "If this is a halide perovskite, its gap with the coupling is far too narrow: in our tests by 0.5 eV with germanium, and in static cubic cells by 1.1 to 2.1 with tin and 1.5 with lead.", "The remaining notes are on the crystal's structure and ground state.", "The gap of a halide in r²SCAN+rVV10 is typically 25 to 35% too narrow, by our tests.", "With spin–orbit coupling a gap in r²SCAN+rVV10 is usually too narrow, so it needn't be nearer the real one than the gap without."], "caution": "Some of these results are doubtful; see the notes after them.", "values": {"refractive_index_at_long_wavelengths": 2.23, "electronic_permittivity": 4.98, "refractive_index_at_589_nm": 2.49, "refractive_index_at_589_nm_by_polarisation": {"across c": 2.54, "along c": 2.4}, "birefringence_at_long_wavelengths": 0.08, "birefringence_at_589_nm": 0.136, "abbe_number": null, "onset_of_direct_absorption_at_1_per_μm_eV": 1.46, "onset_above_band_gap_eV": 0.03, "onset_of_direct_absorption_at_10_per_μm_eV": 2.35, "direct_absorption_at_589_nm_per_μm": 7.3, "efficiency_of_an_ideal_solar_cell_0.5_μm_thick_by_direct_absorption_percent": 31.6}, "structure": {"cell": {"a": 8, "c": 11.123}, "sites": [["Rb", "4b", 0, 0.5, 0.25], ["Sn", "4c", 0, 0, 0], ["Br", "8h", 0.1866, 0.6866, 0], ["Cl", "4a", 0, 0, 0.25]], "relaxed_in": "r²SCAN+rVV10", "starting_structure": "a calculated one, made by putting other elements into a structure from the Materials Project or the Crystallography Open Database and relaxing it with the learned potential PET-OMat"}, "ground_state": {"method": "r²SCAN+rVV10", "program": "dft", "energy_above_hull_meV_per_atom": 57, "magnetic_order": "none"}, "notes_on_the_results": {"notes": ["Every transition is moved up by 0.31 eV, which makes the least direct gap 1.43 eV, as in HSE06. That is also its band gap.", "The transition across r²SCAN+rVV10's least direct gap, at Γ, is allowed: its Kane energy 2|p|²/m is 8.60 eV, as a mean over polarisations (8.5 across c and 8.8 along c). That is summed over the 3 transitions within about 0.03 eV of the lowest.", "The polarisations' onsets lie close together: their spread, from where one reaches 1 per μm to where all do, is 0.01 eV.", "Up to 8 eV, the mean ε₂, smoothed by 0.1 eV, has peaks of 4.2 at 3.0 eV and 4.0 at 5.6 eV.", "Light of 589 nm lies above the direct gap, so the index there is the real part of a complex one, which we haven't tested and which can change fast with the wavelength. The mean index rises by 0.0517 from 656 to 486 nm, for an Abbe number of 28.9, which doesn't count, since the crystal absorbs at or near those wavelengths.", "Sunlight (AM1.5G) offers 31.6 mA/cm² above the band gap of 1.43 eV, of which a film 500 nm thick on a mirror, with no reflection at its front, absorbs 30.3. With only the radiative loss of a perfect absorber with that gap, a film's efficiency would be 31.6%.", "Spin–orbit coupling, which is left out, narrows the least direct gap by 0.35 eV, and may move the onsets by as much. The absorption at 589 nm could then be much stronger. A solar cell's efficiency could be far from this one."]}, "run_times": {"this_property": ["HSE06 single point with band energies (10 atoms, 75 k-points, bands at 4 k-points): 13 s on 16 vCPUs (AMD EPYC).", "r²SCAN+rVV10 single point with independent-particle optics (10 atoms, 75 k-points, 105 bands, k·p interpolation between the k-points): 37 s on 4 vCPUs (Intel Xeon).", "r²SCAN+rVV10 single point with independent-particle optics (10 atoms, 75 k-points, 1 k-point for the optics, 18 empty bands): 28 s on 4 vCPUs (Intel Xeon).", "Together these used 7.8 vCPU-minutes."]}}